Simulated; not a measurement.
{"conductor": "Ru (hcp)", "boundary": "(30-32)[1-210] symmetric tilt boundary", "disorientation_deg": 40, "series": ["The resistance of grain boundaries in Ru (hcp): symmetric tilt about [1-210]", "The resistance of grain boundaries in Ru (hcp): twins by 180° about the boundary's normal", "The resistance of the (30-32)[1-210] symmetric tilt boundary in hcp conductors"], "method": "Landauer transmission at zero bias between two semi-infinite perfect crystals, from plane-wave PAW DFT in our DFT code, in r²SCAN, PBEsol and LAK (the meta-GGA of Lebeda, Aschebrock and Kümmel), all on one structure. The junction's potential comes from a slab of 146 atoms, with about 15 Å or more of each crystal, k-points that span 38 Å or more, a Gaussian smearing of 0.1 eV and no search for lower electronic states. The program then solved that slab again with Fermi–Dirac occupations at 300 K, on k-points that it chose for an error of 1% in the resistance (152 inequivalent ones in r²SCAN, where the table of runs counts the first run's). Each crystal's potential comes from a bulk run of its own. The plane waves fade out smoothly around 450 eV in r²SCAN, 360 eV in PBEsol and 570 eV in LAK. The conductance per area, G, is averaged over the electrons' energies at 300 K, with the atoms at rest, and is summed over 379 inequivalent k-points in r²SCAN, which the program refined. With G₁ and G₂ the perfect crystals' ballistic conductances, the specific resistance is 1/G − (1/G₁ + 1/G₂)/2, a formula that takes the arriving electrons' directions to be randomised. 1 fΩ m² is 10⁻¹⁵ Ω m².", "structure_found_by": "The clean boundary is flat, ordered and at 0 K. 604 trials on interatomic potentials, ranked by the learned potential PET-MAD, proposed its forms. r²SCAN relaxed the best in a periodic bicrystal, whose boundaries are about 12 Å apart, and this is the lowest that ended soundly, or the simplest that ties with it. It was then set between two perfect crystals at r²SCAN's lattice, which were held at the offset of that bicrystal's grains, and r²SCAN relaxed the 24 Å between them again, in a slab with about 7 Å or more of each.", "tests": "On 15 ordered grain boundaries in 11 conductors, 25 Å of each crystal in the slab changed the resistance by at most 0.5%. Relaxing a region about 10 Å thicker around each of those boundaries changed its resistance by at most 2%. As a second code, SIESTA with TBtrans repeated 200 of our smaller ordered boundaries in PBEsol, on the same structures and by the same formula. Of those, 95 had a guest, and 183 were drawn at random. It gave no result on 2 more. Our DFT code's whole resistance differed from SIESTA's by a median 1.3%, and by at most 20%.", "lab_check": "This method missed its lab check. As a share of what measured polycrystals show for each boundary crossed, which is itself uncertain by up to twofold, the median resistance of clean coincidence boundaries was about 90% in Al, 20% in Cu and 20% in Ni. Against less certain measurements it was about 50% in Au and 80% in Mo. Aluminium's coherent twin resisted 9 times as much as in its one measurement, in each of two programs. Earlier studies by this method missed too, as real boundaries in bulk metals resisted more than the calculated ones.", "results": {"r²SCAN": {"specific_resistance_fOhm_m2": 0.684, "conductance_per_fOhm_m2": 0.7511, "perfect_crystal's_ballistic_conductance_per_fOhm_m2": 1.54, "percent_of_channels_reflected": 51.4, "program's_estimate_of_the_k_sum's_error_in_the_conductance_percent": 0.9}, "PBEsol": {"specific_resistance_fOhm_m2": 0.689, "conductance_per_fOhm_m2": 0.7466, "perfect_crystal's_ballistic_conductance_per_fOhm_m2": 1.54, "percent_of_channels_reflected": 51.4, "program's_estimate_of_the_k_sum's_error_in_the_conductance_percent": 0.9}, "LAK": {"specific_resistance_fOhm_m2": 0.685, "conductance_per_fOhm_m2": 0.7514, "perfect_crystal's_ballistic_conductance_per_fOhm_m2": 1.55, "percent_of_channels_reflected": 51.4, "program's_estimate_of_the_k_sum's_error_in_the_conductance_percent": 0.8}}, "range_across_methods_as_percent_of_their_mean": 0.7, "resistivity_that_one_such_boundary_across_a_line_every_10_nm_would_add_uOhm_cm": {"r²SCAN": 6.84, "PBEsol": 6.89, "LAK": 6.85}, "copper_calculated_likewise": {"boundary": "Σ5 (210)[001] symmetric tilt boundary", "specific_resistance_fOhm_m2": {"r²SCAN": 0.142, "PBEsol": 0.14, "LAK": 0.146}, "this_boundary's_over_that": {"r²SCAN": 4.8, "PBEsol": 4.9, "LAK": 4.7}}, "the_boundary": {"about": "In r²SCAN, for the clean boundary in the periodic bicrystal. A bond joins atoms within 3.24 Å. An atom is disturbed if its neighbours lie, as a root mean square, over a tenth of the shortest bond from their places in either grain.", "lattice_constants_A": [2.704, 2.704, 4.262], "energy_J_m2": 1.683, "excess_volume_A3_per_A2": 0.21, "repeat's_area_A2": 36.8, "the_boundary's_plane_is": "a glide plane", "disturbed_atoms_per_nm2": 32.6, "net_bonds_missing_per_nm2": 5.4, "shortest_distances_A": {"bicrystal": {"Ru–Ru": 2.44}, "bulk": {"Ru–Ru": 2.64}}}, "its_electrons": {"method": "r²SCAN", "percent_reflected_at_0.15_eV_below_the_Fermi_level_at_it_and_0.15_eV_above": [50, 51, 52], "least_and_most_Bader_charge_e": {"between_the_crystals": {"Ru": [-0.02, 0.02]}, "in_the_lower_crystal": {"Ru": 0.0}}}, "structure": {"repeat_in_the_plane_A": [[2.7041, 0.0, 0.0], [0.0, 13.6178, 0.0]], "lower_crystal": {"fills_the_heights_below_A": -0.253, "vectors_A": [[-2.7041, 0.0, 0.0], [0.0, -13.6178, 0.0], [1.3521, 4.8077, 0.733]], "atoms_A": [["Ru", 1.352, 9.076, 5.978], ["Ru", 2.704, 7.343, 7.444]]}, "atoms_between_A": [["Ru", 0.0, 0.116, 0.12], ["Ru", 1.352, 11.467, 0.122], ["Ru", 1.352, 4.914, 0.837], ["Ru", 0.0, 2.644, 0.849], ["Ru", 0.0, 9.735, 1.583], ["Ru", 1.352, 7.457, 1.568], ["Ru", 1.352, 0.917, 2.333], ["Ru", 0.0, 12.274, 2.324], ["Ru", 0.0, 5.712, 3.028], ["Ru", 1.352, 3.441, 3.041], ["Ru", 1.352, 10.547, 3.78], ["Ru", 0.0, 8.267, 3.76], ["Ru", 0.0, 1.709, 4.547], ["Ru", 1.352, 13.078, 4.551], ["Ru", 1.352, 6.526, 5.186], ["Ru", 0.0, 4.224, 5.227], ["Ru", 1.352, 9.089, 5.95], ["Ru", 0.0, 11.343, 5.997], ["Ru", 1.352, 2.509, 6.78], ["Ru", 0.0, 0.256, 6.785], ["Ru", 1.352, 5.054, 7.369], ["Ru", 0.0, 7.348, 7.368], ["Ru", 0.0, 9.865, 8.164], ["Ru", 1.352, 12.143, 8.222], ["Ru", 0.0, 3.355, 8.974], ["Ru", 1.352, 1.106, 9.105], ["Ru", 0.0, 5.845, 9.413], ["Ru", 1.352, 8.096, 9.553], ["Ru", 0.0, 12.64, 10.404], ["Ru", 1.352, 10.479, 10.515], ["Ru", 1.352, 4.495, 11.239], ["Ru", 0.0, 2.172, 11.251], ["Ru", 0.0, 6.98, 11.563], ["Ru", 1.352, 0.248, 12.186], ["Ru", 0.0, 11.093, 12.687], ["Ru", 1.352, 8.804, 12.757], ["Ru", 0.0, 3.852, 13.462], ["Ru", 1.352, 6.073, 13.557], ["Ru", 0.0, 1.341, 14.26], ["Ru", 1.352, 12.689, 14.36], ["Ru", 0.0, 7.928, 14.938], ["Ru", 1.352, 10.181, 14.951], ["Ru", 0.0, 5.354, 15.728], ["Ru", 1.352, 3.089, 15.699], ["Ru", 1.352, 0.577, 16.455], ["Ru", 0.0, 11.911, 16.47], ["Ru", 1.352, 7.091, 17.169], ["Ru", 0.0, 9.366, 17.163], ["Ru", 1.352, 4.549, 17.911], ["Ru", 0.0, 2.292, 17.925], ["Ru", 1.352, 11.082, 18.657], ["Ru", 0.0, 13.364, 18.668], ["Ru", 0.0, 6.285, 19.374], ["Ru", 1.352, 8.55, 19.37], ["Ru", 1.352, 1.477, 20.118], ["Ru", 0.0, 3.747, 20.12], ["Ru", 0.0, 10.28, 20.85], ["Ru", 1.352, 12.551, 20.85], ["Ru", 1.352, 5.477, 21.581], ["Ru", 0.0, 7.744, 21.575], ["Ru", 0.0, 0.664, 22.321], ["Ru", 1.352, 2.936, 22.311], ["Ru", 1.352, 9.471, 23.047], ["Ru", 0.0, 11.741, 23.049], ["Ru", 0.0, 4.664, 23.776], ["Ru", 1.352, 6.936, 23.778]], "upper_crystal": {"fills_the_heights_above_A": 24.147, "vectors_A": [[2.7041, 0.0, 0.0], [0.0, 13.6178, 0.0], [-1.3521, -4.8077, 0.733]], "atoms_A": [["Ru", 1.352, 4.542, 17.916], ["Ru", 0.0, 6.275, 19.382]]}}, "run_times": ["r²SCAN relaxation between two leads, in our DFT code (106 atoms): 18 s on one H200.", "r²SCAN transmission in our DFT code (146 atoms): 322 s on one H200.", "PBEsol transmission in our DFT code (146 atoms): 279 s on one H200.", "LAK transmission in our DFT code (146 atoms): 491 s on one H200."]}